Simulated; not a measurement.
{"molecule": "MgCp(CF3)", "what": "The cross section and rate for the ionisation of (cyclopentadienyl)(trifluoromethyl)magnesium by electrons, with its polarisability, in the gas", "formula": "C6H5F3Mg", "ligands": {"Cp": "cyclopentadienyl", "CF3": "trifluoromethyl"}, "about": "Each species is calculated as one molecule in vacuum, in its lowest form found. Molecules are chosen to fill series, and some have never been made.", "series": ["The ions of Mg(CF3)X, in the gas", "The ions of MgCpX, in the gas", "The ions of MgCp₂₋ₙ(CF3)ₙ, in the gas"], "method": {"structure": "The lowest form found of the neutral, a singlet, from starts that the learned potential OrbMol-v2 proposed. It was relaxed in ωB97X-D3(BJ), in PySCF.", "cross_section": "The binary-encounter-Bethe (BEB) model of Kim and Rudd (Phys. Rev. A 50, 3954), a formula with no fitted constant, on the binding and kinetic energies of Hartree–Fock orbitals from PySCF 2.15.1. Those are in def2-TZVP. The level with the largest share (99%) of the orbital that ωB97X-D3(BJ)'s ion lacks is moved to ωB97M-V's vertical ionisation energy, as is any that lies above that, and the others keep Hartree–Fock's energies, which are often too deep. The rates depend strongly on those levels, so they're rougher than the peak. It's the total over all the ions that a collision gives, but leaves out excitation followed by autoionisation. Orbitals of like energies are listed together. Atoms beyond Ne have that basis uncontracted, and SBKJC core potentials, after Huo and Kim (Chem. Phys. Lett. 319, 576). Ionisation from those cores is left out.", "on_G₀W₀'s_levels": "The same sum, on ωB97X-D3(BJ)'s orbitals in that basis, with their binding energies from PySCF's G₀W₀ (density-fitted, by analytic continuation), and with no level moved. Each estimates a band of the photoelectron spectrum, without spin–orbit coupling, though beyond about 20 eV a real band often breaks up into satellites. Levels that DFT puts deeper than 40 eV only keep DFT's energies, and are marked so. A level's make-up is Löwdin's, in the free atoms' orbitals.", "dipole_and_polarisability": "ωB97M-V without its VV10 term, in PySCF, with all electrons in x2c-TZVPPall and diffuse functions. The polarisability is the electronic part alone, from the dipole in small static fields."}, "checks_against_measurements": ["On 13 measured peak cross sections of main-group molecules (etchants, CO2 and halides of Si, Ga, Ge and Sn), BEB on Hartree–Fock's levels is off by a mean of 1.54 Å² (20.6%), and it misses the limits that were set beforehand (20% in values, 50% in their differences, and 85% of those with the right sign). Its mean signed error is -9.8%, and its largest is 3.71 Å². Its differences between related molecules are 38% off, and 10 of the 11 that are clearly not zero have the right sign. On those 13, BEB on G₀W₀'s levels is off by 22.7%, and misses the limits too. On 7 more (alcohols, oxides of nitrogen and C2H2), which are too few to judge, the two are off by 12.5% and 20.6%, or 16.1% and 19.5% with a rough value for SiMe4.", "The rates, and the cross sections away from the peak, aren't checked.", "On 240 measured photoelectron bands up to 20 eV, of 50 small closed-shell molecules with no metal (matched in order), G₀W₀ is off by a mean of 0.24 eV (1.6%) and at most 1.0 eV, which passes the limit of 3% that was set beforehand. On 58 measured first bands of closed shells, many with heavy atoms, G₀W₀ is off by a mean of 0.15 eV (1.3%) and at most 0.5 eV, which passes the limit of 3% that was set beforehand. Radicals' aren't checked.", "On 16 measured polarisabilities (of hydrides, halides, three metallocenes and OsO4), ωB97M-V is off by a mean of 0.31 Å³ (3.6%), which passes the limit of 6% that was set beforehand, as do its trends. It had no case like this one, so this counts as unchecked."], "vertical_ionisation_energy_eV": {"ωB97M-V": 9.41, "PBE0-D3(BJ)": 9.3, "r²SCAN-D4": 9.04, "B2GP-PLYP-D3(BJ)": 9.44}, "Hartree–Fock_orbitals_[binding_eV,kinetic_eV,electrons]": [[9.5, 27.3, 4, "moved to the ionisation energy"], [11.5, 56.4, 2], [14.9, 36.6, 4], [15.5, 23.1, 2], [15.6, 34.1, 4], [16.3, 93.7, 2], [16.7, 90.6, 4], [17.9, 84.3, 4], [19.8, 25.8, 2], [20.2, 65.6, 2], [20.6, 75.1, 4], [20.7, 35.6, 4], [24.7, 77.9, 2], [26.7, 41.0, 4], [32.5, 37.3, 2], [42.8, 105.7, 4], [45.2, 92.3, 2], [307.0, 436.0, 12], [715.3, 1013.4, 6]], "BEB_cross_section_Å²": {"10 eV": 0.195, "12 eV": 0.914, "15 eV": 2.03, "20 eV": 4.75, "30 eV": 9.87, "50 eV": 14.7, "70 eV": 16.1, "100 eV": 16.2, "200 eV": 13.5, "500 eV": 8.31, "1000 eV": 5.14}, "its_peak": {"eV": 86, "Å²": 16.4}, "BEB_rate_coefficient_for_Maxwellian_electrons_m³_per_s": {"kT = 2 eV": {"value": 4.2e-16, "with_the_methods'_highest_and_lowest_ionisation_energies": [4.2e-16, 5.3e-16]}, "kT = 3 eV": {"value": 3.1e-15, "with_the_methods'_highest_and_lowest_ionisation_energies": [3e-15, 3.6e-15]}, "kT = 5 eV": {"value": 1.9e-14, "with_the_methods'_highest_and_lowest_ionisation_energies": [1.9e-14, 2.1e-14]}, "kT = 10 eV": {"value": 1e-13, "with_the_methods'_highest_and_lowest_ionisation_energies": [1e-13, 1.1e-13]}}, "on_G₀W₀'s_levels": {"G₀W₀_levels_[binding_eV,kinetic_eV,electrons,make-up]": [[9.5, 29.2, 4, "98% C 2p"], [10.6, 61.6, 2, "40% F 2p, 31% C 2p"], [13.7, 37.1, 4, "78% C 2p"], [14.1, 24.5, 2, "90% C 2p"], [14.1, 95.7, 2, "100% F 2p"], [14.3, 35.0, 4, "70% C 2p, 27% H 1s"], [14.6, 91.5, 4, "99% F 2p"], [15.7, 84.7, 4, "99% F 2p"], [17.8, 60.2, 2, "65% F 2p, 28% C 2p"], [18.0, 26.2, 2, "57% C 2p, 30% H 1s"], [18.5, 36.4, 4, "48% C 2p, 25% C 2s"], [18.6, 76.6, 4, "77% F 2p"], [22.1, 81.9, 2, "59% F 2p, 21% C 2s"], [23.0, 41.8, 4, "56% C 2s, 30% C 2p"], [27.5, 37.9, 2, "64% C 2s, 25% C 2p"], [36.7, 106.3, 4, "85% F 2s"], [39.1, 90.7, 2, "71% F 2s"], [280.9, 435.5, 12, "99% C 1s", "DFT's"], [673.6, 1012.8, 6, "100% F 1s", "DFT's"]], "BEB_cross_section_Å²": {"10 eV": 0.16, "12 eV": 0.919, "15 eV": 2.33, "20 eV": 5.93, "30 eV": 11.9, "50 eV": 17.1, "70 eV": 18.6, "100 eV": 18.5, "200 eV": 15.3, "500 eV": 9.34, "1000 eV": 5.76}, "its_peak": {"eV": 82, "Å²": 18.7}, "BEB_rate_coefficient_for_Maxwellian_electrons_m³_per_s": {"kT = 2 eV": 4.5e-16, "kT = 3 eV": 3.5e-15, "kT = 5 eV": 2.2e-14, "kT = 10 eV": 1.2e-13}, "agreement": "Its first level, at 9.49 eV, is 1% above ωB97M-V's vertical ionisation energy. Its peak is 15% above that on Hartree–Fock's levels, and its rate at kT = 3 eV is 13% above theirs."}, "in_ωB97M-V": {"dipole_moment_D": 4.15, "mean_polarisability_Å³": 13.2}, "atoms_in_ωB97X-D3(BJ)_Å": "Mg 0.000 0.000 0.000; C 0.397 2.253 -0.155; C -0.822 2.067 0.558; C -1.754 1.443 -0.318; C -1.112 1.243 -1.574; C 0.217 1.743 -1.472; H 1.298 2.731 0.230; H -1.017 2.378 1.585; H -2.789 1.191 -0.081; H -1.568 0.811 -2.466; H 0.958 1.762 -2.273; F 1.787 -2.376 -0.012; C 0.669 -1.922 0.648; F 1.003 -1.972 1.981; F -0.266 -2.917 0.482", "run_times": ["ωB97X-D3(BJ) relaxations of a neutral species, with its vibrations, and its single points in four functionals and with spin–orbit coupling, and its ions at that structure, its Hartree–Fock orbitals and its dipole in small fields, in PySCF (15 atoms): 771 s on 8 vCPUs (Intel Xeon).", "ωB97X-D3(BJ) single points of a neutral and its cation, with the neutral's Hartree–Fock orbitals and G0W0 levels, in PySCF (15 atoms): 120 s on 8 vCPUs (AMD EPYC)."]}